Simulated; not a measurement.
{"material": "Ti₃Ga on AlN(0001)", "family": "contacts to nitride semiconductors", "design": {"semiconductor": "AlN", "face": "(0001)", "contact": "Ti3Ga"}, "name": "Ti₃Ga on AlN(0001)", "semiconductor": "AlN", "semiconductor_face": "(0001)", "contact": "Ti3Ga", "contact_structure": "relaxed from COD 1523233", "contact_space_group": "P6_3/mmc", "spin": "none, so any magnetic order is left out", "terminating_element": null, "segregated_element": null, "method": "Periodic cells of alternating semiconductor and contact, each with two interfaces and its own orientation of the contact, which takes the strain. The learned potential PET-MAD chose each cell's endings and arrangement. Our DFT code then relaxed all but the semiconductor's middle in r²SCAN (PAW, 480 eV). A barrier joins r²SCAN's Fermi level to the bulk's HSE06 band edges through the electrostatic potential in that middle, with spin–orbit coupling in the valence edge. It is the named face's, and the interface energy is the mean of that face's and the opposite one's. The interface energy is against the bulk semiconductor and the strained contact, whose strain energy is the learned potential's, at the chemical potentials given, which are in the middle of any range that is left free, and against the pure element for any added atoms. That with no reservoir has each cell at the potentials that favour it least, of those that the two crystals allow. A relaxation has settled once its forces are under 0.12 eV/Å and the next step promises under 0.03 eV, or once they are under 0.35 eV/Å and two steps have gained under 0.03 eV.", "check_against_measurements": {"summary": "This method failed its comparison with measurements on such contacts. Against published electron barriers of 13 contacts on GaN and AlN, it was 1.16 eV off (root mean square), though studies of n-type and p-type layers differ by more than that among themselves. Within one study, the difference between two contacts was 1.00 eV off, which is worse than the 0.42 eV of predicting none. AlGaN₂, BN, most compounds and interface energies are unchecked. That comparison came before the search was made to favour stoichiometric faces, and a rerun of most of its cases was still worse than predicting none. The calculated gaps of GaN and AlN are 3.15 and 5.61 eV, against a measured 3.43 (Liu et al., MRS Proceedings) and 6.02 (Physical Review B 82, 075208, 2010). So these values are this method's, and aren't known to be a real contact's.", "properties": {}}, "notes": ["on this polar face the barrier is rough, as the potential's slope in the semiconductor's middle is followed in a straight line to the face", "every interface is clean and at 0 K; the search lets the outer 3 to 4 Å of each crystal mix, which for a reactive metal can take up most or all of the contact, as that may be only 11 Å thick", "the search is short and can miss the lowest arrangement, and the barriers have no image lowering or band bending", "the k-mesh is shifted to leave out the zone's centre, so states at a band's very edge aren't sampled; a negative barrier means that the Fermi level lies in the band, and its size is rough", "VASP supplied the band edges' small steps from the k-mesh to the true extrema, and the spin–orbit shift", "in choosing the cells, any more or less N than a stoichiometric face has was priced at whichever end of the semiconductor's range of chemical potentials favours it least", "the search could add or remove outer atoms, so the element that meets the contact needn't be the one that usually ends this face"], "caution": "Some of these results are doubtful; see the notes after them.", "electron_barrier_eV": 2.6, "hole_barrier_eV": 3.01, "hse06_band_gap_eV": 5.61, "interface_energy_J_per_m2": 0.82, "interface_energy_with_no_reservoir_J_per_m2": 1.87, "values_are": "means over the cells", "cells_without_a_result": 0, "barrier_standard_error_eV": 0.19, "barrier_standard_error_is": "from the 0.27 eV by which such a contact's cells usually scatter", "chemical_potentials_against_the_elements_eV": {"Al": -1.63, "N": -1.63, "Ti": -0.24, "Ga": -0.72}, "cells": [{"contact_face": "(10-10)", "contact_strains_percent": [0.9, -5.3], "area_angstrom2": 50.1, "formula": "Al54Ga10N54Ti32", "electron_barrier_eV": 2.54, "hole_barrier_eV": 3.07, "interface_energy_J_per_m2": 1.87, "rough_electron_barrier_at_the_opposite_face_eV": 0.7, "k_mesh": [6, 4, 1], "largest_force_eV_per_angstrom": 0.09, "relaxation_settled": true, "thickest_mixed_layer_angstrom": 0.0, "contact_atoms": 42, "contact_atoms_over_3.6_angstrom_from_the_semiconductors": 27, "structure_from_the_learned_potential": {"lattice_angstrom": [[0.0, 5.38, 0.0], [-9.318, 0.0, 0.0], [0.602, -1.973, 36.291]], "species": ["Ti", "Ti", "Ga", "Ga", "Ti", "Ti", "Ti", "Ti", "Ti", "Ti", "N", "N", "N", "N", "N", "N", "Al", "Al", "Al", "Al", "Al", "Al", "N", "N", "N", "N", "N", "N", "Al", "Al", "Al", "Al", "Al", "Al", "N", "N", "N", "N", "N", "N", "Al", "Al", "Al", "Al", "Al", "Al", "N", "N", "N", "N", "N", "N", "Al", "Al", "Al", "Al", "Al", "Al", "N", "N", "N", "N", "N", "N", "Al", "Al", "Al", "Al", "Al", "Al", "N", "N", "N", "N", "N", "N", "Al", "Al", "Al", "Al", "Al", "Al", "N", "N", "N", "N", "N", "N", "Al", "Al", "Al", "Al", "Al", "Al", "N", "N", "N", "N", "N", "N", "Al", "Al", "Al", "Al", "Al", "Al", "N", "N", "N", "N", "N", "N", "Al", "Al", "Al", "Al", "Al", "Al", "Ti", "Ti", "Ga", "Ga", "Ti", "Ti", "Ti", "Ti", "Ti", "Ti", "Ti", "Ti", "Ga", "Ga", "Ti", "Ti", "Ti", "Ti", "Ga", "Ga", "Ti", "Ti", "Ti", "Ti", "Ti", "Ti", "Ti", "Ti", "Ga", "Ga", "Ti", "Ti"], "cartesian_positions_angstrom": [[-7.609, 2.073, -13.977], [-3.001, 2.306, -13.941], [-2.896, 5.031, -13.811], [-7.558, 4.743, -13.788], [0.008, 3.507, -12.056], [-4.679, 0.896, -12.04], [-1.49, 0.973, -11.961], [-6.171, 3.489, -11.948], [-7.789, 0.908, -11.756], [-3.129, 3.561, -11.75], [-6.214, 5.376, -10.375], [-9.315, 0.01, -10.367], [-4.65, 2.681, -10.367], [-1.564, 2.687, -10.368], [-3.105, 5.371, -10.357], [-7.754, 2.684, -10.351], [-1.531, 4.487, -9.665], [-4.675, 4.492, -9.656], [-7.766, 4.462, -9.657], [-3.109, 1.758, -9.647], [-0.015, 1.817, -9.646], [-6.186, 1.79, -9.645], [-1.551, 4.483, -7.809], [-4.662, 4.48, -7.804], [-7.764, 4.482, -7.804], [-3.106, 1.791, -7.799], [-0.003, 1.794, -7.798], [-6.209, 1.792, -7.797], [-3.106, 5.375, -7.163], [-0.001, -0.001, -7.163], [-7.766, 2.689, -7.161], [-1.555, 2.692, -7.16], [-6.213, 5.378, -7.159], [-4.658, 2.689, -7.158], [-6.213, 5.378, -5.293], [-7.765, 2.689, -5.294], [-3.106, 5.378, -5.295], [-4.659, 2.689, -5.292], [-0.001, -0.0, -5.295], [-1.554, 2.689, -5.293], [-7.766, 4.482, -4.662], [-0.001, 1.793, -4.663], [-4.659, 4.483, -4.662], [-6.212, 1.792, -4.662], [-1.553, 4.482, -4.662], [-3.106, 1.792, -4.663], [-7.765, 4.483, -2.781], [0.0, 1.793, -2.781], [-4.659, 4.483, -2.781], [-6.212, 1.793, -2.781], [-1.553, 4.483, -2.781], [-3.106, 1.793, -2.781], [-6.212, 5.38, -2.193], [-7.765, 2.69, -2.193], [-3.106, 5.38, -2.193], [-4.659, 2.69, -2.193], [0.0, 0.0, -2.193], [-1.553, 2.69, -2.193], [-6.212, 5.38, -0.294], [-7.765, 2.69, -0.294], [-3.106, 5.38, -0.294], [-4.659, 2.69, -0.294], [0.0, 0.0, -0.294], [-1.553, 2.69, -0.294], [-7.765, 4.483, 0.294], [0.0, 1.793, 0.294], [-4.659, 4.483, 0.294], [-6.212, 1.793, 0.294], [-1.553, 4.483, 0.294], [-3.106, 1.793, 0.294], [-7.765, 4.483, 2.193], [0.0, 1.793, 2.193], [-4.659, 4.483, 2.193], [-6.212, 1.793, 2.193], [-1.553, 4.483, 2.193], [-3.106, 1.793, 2.193], [-6.212, 5.38, 2.781], [-7.765, 2.69, 2.781], [-3.106, 5.38, 2.781], [-4.659, 2.69, 2.781], [0.0, 0.0, 2.781], [-1.553, 2.69, 2.781], [-6.206, 5.382, 4.688], [-7.755, 2.689, 4.688], [-3.111, 5.383, 4.688], [-4.659, 2.698, 4.704], [-0.0, -0.011, 4.683], [-1.562, 2.689, 4.688], [-7.754, 4.486, 5.256], [0.0, 1.789, 5.226], [-4.659, 4.494, 5.279], [-6.205, 1.788, 5.271], [-1.564, 4.485, 5.256], [-3.113, 1.789, 5.27], [-9.317, 1.779, 7.112], [-7.746, 4.486, 7.174], [-1.569, 4.486, 7.174], [-3.116, 1.785, 7.199], [-6.201, 1.786, 7.2], [-4.659, 4.512, 7.216], [-1.533, 2.675, 7.686], [-7.784, 2.676, 7.687], [0.001, 5.38, 7.692], [-4.658, 2.718, 7.744], [-3.102, 0.003, 7.798], [-6.215, 0.003, 7.8], [-1.502, 2.645, 9.57], [-7.819, 2.646, 9.571], [-0.0, 5.348, 9.591], [-4.66, 2.772, 9.661], [-3.073, 0.02, 9.822], [-6.244, 0.021, 9.824], [-3.102, 1.895, 10.188], [-6.22, 1.897, 10.189], [-1.478, 4.394, 10.191], [-7.842, 4.396, 10.197], [-0.002, 1.719, 10.298], [-4.658, 4.506, 10.495], [-6.743, 0.294, 12.352], [-2.552, 0.299, 12.353], [-2.252, 3.023, 12.518], [-7.054, 3.017, 12.521], [-4.65, 1.981, 13.064], [-9.309, 4.411, 13.148], [-9.315, 1.62, 13.446], [-4.65, 4.641, 13.627], [-2.398, 1.564, 14.871], [-6.91, 1.562, 14.867], [-7.017, 4.292, 14.969], [-2.288, 4.295, 14.966], [-4.652, 2.971, 15.863], [-9.31, 2.961, 15.84], [-4.656, 0.275, 16.065], [-9.313, 0.306, 16.023], [-2.318, 2.93, 17.372], [-6.985, 2.929, 17.375], [-2.311, 0.255, 17.542], [-6.994, 0.257, 17.543], [-4.651, 1.63, 18.471], [-9.312, 1.639, 18.521], [-4.655, 4.265, 18.465], [-9.312, 4.277, 18.437], [-2.33, 1.618, 20.023], [-6.969, 1.59, 20.012], [-2.311, 4.255, 20.002], [-6.992, 4.227, 20.022], [-4.66, 0.2, 20.89], [-9.334, 0.271, 20.928], [-4.625, 2.886, 21.397], [-9.281, 2.968, 21.389]]}, "structure_relaxed_in_r2scan": {"lattice_angstrom": [[0.0, 5.38, 0.0], [-9.318, 0.0, 0.0], [0.796, -2.02, 36.261]], "species": ["Ti", "Ti", "Ga", "Ga", "Ti", "Ti", "Ti", "Ti", "Ti", "Ti", "N", "N", "N", "N", "N", "N", "Al", "Al", "Al", "Al", "Al", "Al", "N", "N", "N", "N", "N", "N", "Al", "Al", "Al", "Al", "Al", "Al", "N", "N", "N", "N", "N", "N", "Al", "Al", "Al", "Al", "Al", "Al", "N", "N", "N", "N", "N", "N", "Al", "Al", "Al", "Al", "Al", "Al", "N", "N", "N", "N", "N", "N", "Al", "Al", "Al", "Al", "Al", "Al", "N", "N", "N", "N", "N", "N", "Al", "Al", "Al", "Al", "Al", "Al", "N", "N", "N", "N", "N", "N", "Al", "Al", "Al", "Al", "Al", "Al", "N", "N", "N", "N", "N", "N", "Al", "Al", "Al", "Al", "Al", "Al", "N", "N", "N", "N", "N", "N", "Al", "Al", "Al", "Al", "Al", "Al", "Ti", "Ti", "Ga", "Ga", "Ti", "Ti", "Ti", "Ti", "Ti", "Ti", "Ti", "Ti", "Ga", "Ga", "Ti", "Ti", "Ti", "Ti", "Ga", "Ga", "Ti", "Ti", "Ti", "Ti", "Ti", "Ti", "Ti", "Ti", "Ga", "Ga", "Ti", "Ti"], "cartesian_positions_angstrom": [[-7.793, 2.006, -13.921], [-3.116, 2.363, -13.901], [-3.124, 5.077, -13.77], [-7.771, 4.694, -13.731], [-0.013, 3.501, -11.91], [-4.686, 0.937, -11.926], [-1.531, 0.934, -11.929], [-6.192, 3.497, -11.919], [-7.764, 0.909, -11.722], [-3.102, 3.562, -11.72], [-6.213, 5.381, -10.292], [-9.316, 0.001, -10.294], [-4.663, 2.684, -10.291], [-1.548, 2.686, -10.291], [-3.105, 5.385, -10.296], [-7.766, 2.69, -10.277], [-1.539, 4.493, -9.662], [-4.672, 4.492, -9.665], [-7.764, 4.47, -9.657], [-3.106, 1.774, -9.655], [-0.012, 1.796, -9.645], [-6.2, 1.797, -9.646], [-1.551, 4.483, -7.772], [-4.659, 4.483, -7.773], [-7.764, 4.482, -7.767], [-3.106, 1.793, -7.768], [-0.001, 1.794, -7.762], [-6.21, 1.793, -7.762], [-3.105, 5.378, -7.174], [0.001, -0.001, -7.17], [-7.764, 2.69, -7.169], [-1.555, 2.691, -7.17], [-6.212, 5.378, -7.17], [-4.656, 2.692, -7.171], [-6.211, 5.379, -5.275], [-7.765, 2.69, -5.275], [-3.106, 5.379, -5.278], [-4.658, 2.69, -5.276], [0.0, -0.001, -5.276], [-1.553, 2.69, -5.276], [-7.764, 4.483, -4.675], [-0.0, 1.793, -4.675], [-4.658, 4.483, -4.675], [-6.211, 1.794, -4.676], [-1.553, 4.483, -4.675], [-3.106, 1.793, -4.676], [-7.765, 4.483, -2.781], [0.0, 1.793, -2.781], [-4.659, 4.483, -2.781], [-6.212, 1.793, -2.781], [-1.553, 4.483, -2.781], [-3.106, 1.793, -2.781], [-6.212, 5.38, -2.193], [-7.765, 2.69, -2.193], [-3.106, 5.38, -2.193], [-4.659, 2.69, -2.193], [0.0, 0.0, -2.193], [-1.553, 2.69, -2.193], [-6.212, 5.38, -0.294], [-7.765, 2.69, -0.294], [-3.106, 5.38, -0.294], [-4.659, 2.69, -0.294], [0.0, 0.0, -0.294], [-1.553, 2.69, -0.294], [-7.765, 4.483, 0.294], [0.0, 1.793, 0.294], [-4.659, 4.483, 0.294], [-6.212, 1.793, 0.294], [-1.553, 4.483, 0.294], [-3.106, 1.793, 0.294], [-7.765, 4.483, 2.193], [0.0, 1.793, 2.193], [-4.659, 4.483, 2.193], [-6.212, 1.793, 2.193], [-1.553, 4.483, 2.193], [-3.106, 1.793, 2.193], [-6.212, 5.38, 2.781], [-7.765, 2.69, 2.781], [-3.106, 5.38, 2.781], [-4.659, 2.69, 2.781], [0.0, 0.0, 2.781], [-1.553, 2.69, 2.781], [-6.206, 5.384, 4.673], [-7.756, 2.69, 4.671], [-3.112, 5.384, 4.673], [-4.659, 2.7, 4.692], [-0.0, -0.009, 4.67], [-1.562, 2.69, 4.671], [-7.753, 4.485, 5.27], [0.0, 1.793, 5.24], [-4.659, 4.499, 5.295], [-6.208, 1.789, 5.287], [-1.565, 4.485, 5.27], [-3.11, 1.789, 5.286], [-9.318, 1.79, 7.106], [-7.745, 4.485, 7.162], [-1.573, 4.485, 7.162], [-3.112, 1.786, 7.19], [-6.206, 1.786, 7.19], [-4.659, 4.519, 7.206], [-1.531, 2.677, 7.736], [-7.787, 2.678, 7.737], [0.0, 5.387, 7.709], [-4.659, 2.72, 7.756], [-3.098, 0.004, 7.837], [-6.22, 0.003, 7.838], [-1.51, 2.651, 9.596], [-7.809, 2.652, 9.598], [0.0, 5.363, 9.558], [-4.659, 2.78, 9.632], [-3.072, 0.02, 9.818], [-6.246, 0.02, 9.818], [-3.113, 1.905, 10.223], [-6.205, 1.906, 10.223], [-1.447, 4.407, 10.233], [-7.87, 4.408, 10.236], [-0.001, 1.695, 10.421], [-4.659, 4.505, 10.476], [-6.685, 0.281, 12.298], [-2.63, 0.277, 12.298], [-2.185, 2.982, 12.547], [-7.124, 2.986, 12.551], [-4.656, 2.125, 13.0], [-9.314, 4.502, 12.984], [-9.315, 1.635, 13.445], [-4.661, 4.806, 13.737], [-2.442, 1.505, 14.858], [-6.865, 1.504, 14.852], [-7.06, 4.261, 14.96], [-2.247, 4.262, 14.943], [-4.658, 2.943, 15.838], [-9.317, 2.927, 15.83], [-4.66, 0.201, 16.153], [-9.316, 0.3, 16.038], [-2.334, 2.898, 17.348], [-6.987, 2.886, 17.354], [-2.305, 0.218, 17.558], [-7.01, 0.218, 17.566], [-4.648, 1.609, 18.472], [-9.324, 1.578, 18.529], [-4.671, 4.24, 18.505], [-9.316, 4.216, 18.386], [-2.33, 1.572, 20.056], [-6.974, 1.536, 20.031], [-2.308, 4.198, 19.977], [-7.007, 4.165, 20.036], [-4.646, 0.206, 20.911], [-9.32, 0.161, 20.885], [-4.663, 2.896, 21.425], [-9.302, 2.85, 21.455]]}}, {"contact_face": "(0001)", "contact_strains_percent": [-5.3, -5.3], "area_angstrom2": 25.1, "formula": "Al27Ga4N30Ti18", "electron_barrier_eV": 2.66, "hole_barrier_eV": 2.94, "interface_energy_J_per_m2": -0.23, "rough_electron_barrier_at_the_opposite_face_eV": 0.67, "k_mesh": [6, 6, 1], "largest_force_eV_per_angstrom": 0.058, "relaxation_settled": true, "thickest_mixed_layer_angstrom": 0.0, "contact_atoms": 22, "contact_atoms_over_3.6_angstrom_from_the_semiconductors": 13, "structure_from_the_learned_potential": {"lattice_angstrom": [[0.0, 5.38, 0.0], [-4.659, -2.69, 0.0], [-0.387, -0.185, 36.886]], "species": ["Ti", "Ti", "Ga", "Ti", "Ti", "Ti", "Ti", "N", "N", "N", "Al", "Al", "Al", "N", "N", "N", "Al", "Al", "Al", "N", "N", "N", "Al", "Al", "Al", "N", "N", "N", "Al", "Al", "Al", "N", "N", "N", "Al", "Al", "Al", "N", "N", "N", "Al", "Al", "Al", "N", "N", "N", "Al", "Al", "Al", "N", "N", "N", "Al", "Al", "Al", "N", "N", "N", "Al", "Al", "Al", "N", "N", "N", "Ti", "Ti", "Ti", "Ga", "Ti", "Ti", "Ti", "Ti", "Ti", "Ga", "Ti", "Ga", "Ti", "Ti", "Ti"], "cartesian_positions_angstrom": [[-0.382, 4.327, -14.311], [-2.564, 2.75, -14.273], [-2.728, 0.136, -14.085], [-0.308, 1.568, -14.141], [-4.624, 0.822, -11.914], [-3.139, -1.738, -11.898], [-1.554, 0.899, -11.842], [-1.553, 2.684, -10.372], [-0.002, -0.0, -10.37], [-3.097, -0.0, -10.352], [-1.541, 4.469, -9.652], [-3.111, 1.802, -9.652], [-4.656, -0.898, -9.645], [-1.551, 4.48, -7.801], [-3.106, 1.793, -7.801], [-0.0, 1.792, -7.798], [-3.105, -0.001, -7.162], [-0.0, -0.001, -7.158], [-1.554, 2.688, -7.158], [-3.106, -0.001, -5.294], [-0.0, -0.001, -5.292], [-1.553, 2.688, -5.291], [0.0, 1.793, -4.661], [-1.553, 4.482, -4.66], [-3.106, 1.792, -4.66], [0.0, 1.793, -2.781], [-1.553, 4.483, -2.781], [-3.106, 1.793, -2.781], [-3.106, 0.0, -2.193], [0.0, 0.0, -2.193], [-1.553, 2.69, -2.193], [-3.106, 0.0, -0.294], [0.0, 0.0, -0.294], [-1.553, 2.69, -0.294], [0.0, 1.793, 0.294], [-1.553, 4.483, 0.294], [-3.106, 1.793, 0.294], [0.0, 1.793, 2.193], [-1.553, 4.483, 2.193], [-3.106, 1.793, 2.193], [-3.106, 0.0, 2.781], [0.0, 0.0, 2.781], [-1.553, 2.69, 2.781], [-3.106, 0.001, 4.685], [-0.0, -0.0, 4.685], [-1.552, 2.69, 4.685], [-0.0, 1.793, 5.266], [-1.554, 4.483, 5.266], [-3.106, 1.794, 5.266], [-1.552, -0.896, 7.176], [-0.0, 1.795, 7.176], [-3.106, 1.794, 7.176], [0.0, 0.002, 7.746], [-3.105, 0.001, 7.746], [-1.553, 2.691, 7.747], [0.0, 0.002, 9.662], [-3.105, 0.001, 9.662], [-1.552, 2.691, 9.665], [-3.107, 1.794, 10.226], [-1.552, -0.895, 10.226], [-4.658, -0.896, 10.228], [-3.111, 1.793, 12.162], [-1.554, -0.894, 12.163], [-4.658, -0.9, 12.165], [-3.102, 3.587, 12.982], [-0.005, 3.584, 12.982], [-1.56, 0.902, 12.981], [-1.503, 2.644, 15.316], [-1.52, -0.086, 15.603], [-3.775, 1.281, 15.604], [-3.856, -1.362, 15.618], [-3.014, 2.643, 17.894], [-0.73, 1.323, 17.904], [-3.046, -0.05, 17.937], [-0.726, 3.972, 17.889], [-1.486, 2.652, 20.272], [-3.813, -1.388, 20.328], [-3.81, 1.276, 20.294], [-1.533, -0.033, 20.304]]}, "structure_relaxed_in_r2scan": {"lattice_angstrom": [[0.0, 5.38, 0.0], [-4.659, -2.69, 0.0], [-0.388, -0.115, 36.836]], "species": ["Ti", "Ti", "Ga", "Ti", "Ti", "Ti", "Ti", "N", "N", "N", "Al", "Al", "Al", "N", "N", "N", "Al", "Al", "Al", "N", "N", "N", "Al", "Al", "Al", "N", "N", "N", "Al", "Al", "Al", "N", "N", "N", "Al", "Al", "Al", "N", "N", "N", "Al", "Al", "Al", "N", "N", "N", "Al", "Al", "Al", "N", "N", "N", "Al", "Al", "Al", "N", "N", "N", "Al", "Al", "Al", "N", "N", "N", "Ti", "Ti", "Ti", "Ga", "Ti", "Ti", "Ti", "Ti", "Ti", "Ga", "Ti", "Ga", "Ti", "Ti", "Ti"], "cartesian_positions_angstrom": [[-0.375, 4.253, -14.299], [-2.545, 2.694, -14.233], [-2.723, 0.08, -14.083], [-0.306, 1.485, -14.155], [-4.632, 0.843, -11.86], [-3.142, -1.747, -11.837], [-1.571, 0.916, -11.814], [-1.559, 2.696, -10.287], [-0.003, 0.0, -10.291], [-3.099, 0.006, -10.301], [-1.548, 4.481, -9.653], [-3.113, 1.801, -9.654], [-4.66, -0.89, -9.655], [-1.554, 4.486, -7.767], [-3.107, 1.795, -7.768], [0.002, 1.797, -7.769], [-3.106, 0.003, -7.169], [-0.0, 0.003, -7.171], [-1.553, 2.692, -7.172], [-3.106, 0.002, -5.276], [-0.0, 0.002, -5.277], [-1.553, 2.691, -5.278], [-0.0, 1.795, -4.675], [-1.553, 4.484, -4.675], [-3.106, 1.795, -4.675], [0.0, 1.793, -2.781], [-1.553, 4.483, -2.781], [-3.106, 1.793, -2.781], [-3.106, 0.0, -2.193], [0.0, 0.0, -2.193], [-1.553, 2.69, -2.193], [-3.106, 0.0, -0.294], [0.0, 0.0, -0.294], [-1.553, 2.69, -0.294], [0.0, 1.793, 0.294], [-1.553, 4.483, 0.294], [-3.106, 1.793, 0.294], [0.0, 1.793, 2.193], [-1.553, 4.483, 2.193], [-3.106, 1.793, 2.193], [-3.106, 0.0, 2.781], [0.0, 0.0, 2.781], [-1.553, 2.69, 2.781], [-3.104, -0.001, 4.674], [0.001, -0.001, 4.674], [-1.552, 2.688, 4.674], [0.002, 1.792, 5.276], [-1.551, 4.481, 5.276], [-3.104, 1.792, 5.276], [-1.55, -0.899, 7.169], [0.002, 1.791, 7.169], [-3.102, 1.791, 7.169], [0.003, -0.003, 7.769], [-3.103, -0.002, 7.769], [-1.55, 2.688, 7.772], [0.004, -0.004, 9.661], [-3.102, -0.003, 9.662], [-1.549, 2.686, 9.667], [-3.105, 1.789, 10.264], [-1.549, -0.897, 10.264], [-4.652, -0.902, 10.262], [-3.121, 1.778, 12.172], [-1.546, -0.88, 12.173], [-4.634, -0.914, 12.168], [-3.069, 3.572, 12.997], [-0.018, 3.557, 12.991], [-1.553, 0.925, 12.991], [-1.528, 2.656, 15.298], [-1.545, -0.083, 15.595], [-3.798, 1.298, 15.605], [-3.888, -1.341, 15.613], [-3.037, 2.663, 17.876], [-0.752, 1.344, 17.872], [-3.07, -0.031, 17.917], [-0.761, 3.975, 17.845], [-1.503, 2.657, 20.251], [-3.818, -1.364, 20.295], [-3.83, 1.288, 20.287], [-1.56, -0.029, 20.268]]}}], "notes_on_the_results": {"notes": ["in cell 2 the two interfaces together hold much more N than the semiconductor's formula gives, as the search could add and remove atoms; a real contact with less N to draw on could have another barrier", "a negative interface energy may mean that the two crystals gain by reacting, or may come from where a free chemical potential was put in its range. The barrier is that of the arrangements found, and another search could give a different one", "the search could add or remove atoms at the chemical potentials given, as if from a reservoir, and the interface energy includes what that gained; had the two crystals been their only source, with pure elements left over, the same cells would give 1.87 J/m², or less if those elements reacted in turn"]}, "run_times": ["structure search with the learned potential PET-MAD, 2 runs (79 to 150 atoms): 664 to 1,054 s each on 16 vCPUs (AMD EPYC).", "r²SCAN relaxation in our DFT code, 2 runs (79 to 150 atoms): 107 to 245 s each on 16 vCPUs (Intel Xeon).", "r²SCAN single point in our DFT code (150 atoms): 1,193 s on 16 vCPUs (Intel Xeon).", "r²SCAN single point in our DFT code (79 atoms): 56 s on 16 vCPUs (Intel Xeon)."]}